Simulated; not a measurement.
{"formula": "YInSe3", "space_group": "R3m", "property": "spin–orbit splittings at the band edges", "method": {"name": "r²SCAN with spin–orbit coupling", "program": "dft", "known_error": "In our tests on 11 semiconductors with no atom heavier than tellurium, r²SCAN's split-off energies were typically 5% under the measured ones (in Carrier and Wei, arXiv:cond-mat/0403409), while its gaps are usually too narrow, and its spin splittings have had only one test against measurement (Sakano et al., arXiv:1205.3005)."}, "notes": ["The bands, and so the gap, were made self-consistent with spin–orbit coupling, with no atom moved.", "Coordinates of k are in the reciprocal axes of the conventional cell."], "caution": "The crystal's structure or ground state is in some doubt; see the notes after the results.", "values": {"r²SCAN_gap_without_the_coupling_eV": 1.09, "r²SCAN_gap_with_the_coupling_eV": 0.95, "valence_top_at": "Γ", "conduction_bottom_at": "near k = (0.01, 0, 0.01)", "valence_split_off_energy_eV": 0.37, "valence_spin_splitting_meV": 0, "valence_spin_splitting_coefficient_α_eV_Å": "under 0.05", "conduction_spin_splitting_meV": 10, "conduction_spin_splitting_coefficient_α_eV_Å": 0.38}, "structure": {"cell": {"a": 4.138, "c": 28.933}, "sites": [["Y", "3a", 0, 0, 0], ["In", "3a", 0, 0, 0.1876], ["Se", "3a", 0, 0, 0.2752], ["Se", "3a", 0, 0, 0.4822], ["Se", "3a", 0, 0, 0.7157]], "relaxed_in": "r²SCAN+rVV10", "starting_structure": "a calculated one from the Open Quantum Materials Database"}, "ground_state": {"method": "r²SCAN+rVV10", "program": "dft", "energy_above_hull_meV_per_atom": 26, "magnetic_order": "none"}, "notes_on_the_results": {"notes": ["Without the coupling, the valence edge at Γ has three levels within 159 meV. With it, the second pair of levels there lies 121 meV lower than the first, and the third 457 meV lower. That fits one threefold level which the crystal field has split, with a split-off energy of 373 meV, though the levels' orbitals weren't examined.", "Without the coupling, the conduction edge isn't a threefold level that lies clear of the other bands, so it gets no split-off energy.", "Spins at the valence edge: the band's two branches lie within 1 meV of each other. Near Γ they have no splitting that is linear in k, or one with a coefficient under 0.05 eV Å.", "Spins at the conduction edge: the band's two branches lie 10 meV apart. The edge lies 0.013 Å⁻¹ from Γ, where time reversal makes them meet, and 1.4 meV lower than the band there. Near Γ they part by 2αk, with a linear coefficient α of 0.38 eV Å across [0 0 1] and next to nothing along it. The spins circle round the point at right angles to k, in Rashba's pattern. Their component along any one axis makes up at most 50% of their squared length, with each direction of k weighted by its splitting squared. Rashba's pattern makes up 100% of the spins' squared length, with the same weights.", "The remaining notes are on the crystal's structure and ground state.", "At its size, the gap in r²SCAN+rVV10 is typically 20 to 40% too narrow, by our tests, and can be under half the real one."]}, "run_times": {"this_property": ["r²SCAN single point, 2 runs (5 atoms): 5 s (100 k-points) and 7 s (338 k-points) on 4 vCPUs.", "r²SCAN single point with band energies, 2 runs (5 atoms, 100 k-points): 4 s (bands at 3 k-points) and 11 s (bands at 59 k-points) on 4 vCPUs.", "r²SCAN+SOC single point with band energies (5 atoms, 100 k-points, with a search for the band edges over many further k-points): 15 s on 16 vCPUs (AMD EPYC).", "Together these used 5.8 vCPU-minutes."]}}